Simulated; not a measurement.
{"subject": "InSb with Si on 3.12% of the Sb sites (4.5×10²⁰ cm⁻³)", "series": ["Dopants on 3.12% of the Sb sites of InSb (4.5×10²⁰ cm⁻³)", "Si on Sb in InSb"], "host": {"name": "InSb", "space_group": "F-43m", "conventional_vectors_ang": {"a": [6.521, 0.0, 0.0], "b": [0.0, 6.521, 0.0], "c": [0.0, 0.0, 6.521]}, "about": "Its lattice was relaxed beforehand in our DFT code, with r²SCAN+rVV10.", "conduction_edge_at": "Γ", "valence_edge_at": "Γ"}, "cell": {"about": "One neutral dopant in a periodic cell with the undoped lattice, so the dopants form an ordered array, all of them substitutional, with no pairs, clusters or compensating defects. It doesn't show whether so much can be dissolved, or how much of it would be active in a real sample. In particular, one neutral dopant can't form a negative DX centre by taking another's electron.", "formula": "In32Sb31Si", "nearest_dopants_apart_ang": 13.0, "vectors_ang": [[13.041, 0.0, 0.0], [0.0, 13.041, 0.0], [0.0, 0.0, 13.041]]}, "structure": {"method": "r²SCAN in VASP 6.6.1 (our patched build), on a k-mesh of 3×3×3, through Γ, with our own optimiser. PBEsol first relaxed 6 starts with no symmetry in a cell of 64 atoms: the dopant on its site, with its neighbours moved out or in, with a bond broken in either of two ways, and shaken. r²SCAN then relaxed the lowest few there, each with the symmetry that it nearly had, and the best once more with no symmetry and a bond stretched. A form with less symmetry is taken only if it's lower by about 0.03 eV. In r²SCAN, a dopant whose valence differs from the replaced atom's began with a moment, and unless one is given lost it, or was lower without it. A hybrid's own relaxation, which wasn't run, might trap a carrier that this leaves free.", "site": "Sb site, beside 4 In", "point_group": "-43m", "keeps_the_site's_symmetry": true, "dopant's_move_ang": 0.0, "bonds_ang": ["In 2.596", "In 2.596", "In 2.596", "In 2.596"], "the_replaced_atom's_bonds_ang": ["In 2.824", "In 2.824", "In 2.824", "In 2.824"], "atoms_near_the_dopant_ang": ["Si 0.000 0.000 0.000", "In 1.499 -1.499 1.499", "In 1.499 1.499 -1.499", "In -1.499 -1.499 -1.499", "In -1.499 1.499 1.499"]}, "lattice_strain": {"method": "r²SCAN in VASP 6.6.1 (our patched build): the doped cell's stress, less the undoped cell's and corrected for the plane waves' cutoff and the forces left on its atoms, over the host's stiffness. This is the strain that would free the cell, to first order, averaged over the dopant's orientations. It includes the free carriers' own effect. The bands below are at the undoped lattice, and the gap's further change is the undoped host's under this strain, in r²SCAN.", "known_error": "Against measured lattices, for 17 dopants in Si, Ge, diamond, GaAs, GaSb and two oxides, the median error in the strain over the dopants' density was 0.25 Å³, or 9%, with every sign right, which passed our check. In those oxides, Nb's in SrTiO₃ was 1% too large, and Sn's in In₂O₃ 37% too small. It has no layered host.", "mean_linear_strain_percent": -0.269, "linear_strain_over_the_dopants'_density_ang3": -5.96, "gap's_further_change_eV": 0.049}, "bands": {"method": "Each method is a self-consistent run in VASP 6.6.1 (our patched build) on the structure above, with a Gaussian smearing of 0.08 eV and no spin–orbit coupling. Our own script unfolds its orbitals by projecting them on the host's Bloch states. A doped cell's band edge is where most of the weight of the host's edge state has gone, so the dopant's own states may lie in the gap beyond it. Where the dopant splits degenerate states, an edge or valley is the mean of those that fold onto one k-point of the cell. Changes are from the same cell with no dopant, and an edge's own shift is against the mean potential at the cores of the host's atoms beyond the dopant's neighbours. A share on an atom is that of the weight within all the atoms' spheres. Carriers count as free where over half of their orbital (or 35%, if that gives a whole number of them) lies on the host's few states nearest the edge, or nearly all on its nearest dozen, and the edge itself holds some. Two filled orbitals that share one such state evenly count as one. The plane waves reach 330 eV, with the PAW files In_d_GW, Sb_GW and Si_GW. The undoped host's Fermi surface for that many carriers comes from fine k-meshes of its primitive cell, in the same method, at 0 K, and gives the rigid bands' values. The unfolded band's shift and slope at 4 pairs of k-points then give the values with the dopant, and those with the same carriers in a uniform background in its place. Those points lie away from the array's Bragg planes, on HSE06's surface for the nearest of 0.5, 1, 2 or 3 carriers in the cell. An ordered array also slows an orbital just by mixing in the host's states that it folds nearby, as a random alloy wouldn't. So the slope is divided by that which the same mixture of up to 14 of the nearest would have in the rigid bands. The Fermi level and the edges keep the array's repulsion between those states, except among nearly level ones, whose mean is taken. The optical mass is ne²/ε₀ωp², with ωp unscreened, so a measured plasma edge lies lower by about √ε∞. It has no enhancement by phonons. None of these functionals has the carriers' dynamical screening, which narrows a real doped crystal's gap, and only the hybrid has part of their exchange. The absorption edge is the lowest vertical transition that the carriers don't block, whether or not it's allowed, with no excitons or band tails. The band that holds no carriers is taken to shift as its edge does. The array folds host states near the valence edge onto each other, and the dopant's self-consistent potential mixes them. The scattering potential is the root-mean-square matrix element between those that first become nearly level, about 0.25 eV from the edge and 0.48 Å⁻¹ apart, times the cell's volume. Where a second band is nearly level at the same wavevector, the mean includes the element with it too, which may be zero by symmetry. In the Born approximation the rate of scattering between them goes as its square. It isn't a mobility, and says nothing of scattering between other states. It's left out where the dopant mixes them strongly with further levels.", "known_error": "The masses missed our check against measured plasma energies: for 10 pairs of host and dopant, HSE06's median error was 32%, and the meta-GGAs' 19 to 34%. In HSE06, Mo in In₂O₃ got no mass, and counts as a miss. P in Ge was within 1%, Sn in In₂O₃ about 10% too light, C in GaAs 45% too heavy, and Nb in SrTiO₃ 65% too light. Two labs' masses for Al in ZnO themselves differ by a factor of 1.8. The rise of the absorption edge, or of the Fermi level over the valence edge, missed our check: for 10 donors in oxides and GaN, HSE06's was always above the measured one, by a median of 0.24 eV, or 82%, and the meta-GGAs' by 0.23 to 0.29 eV. It had the right order in 39 of the 41 pairs of one lab's samples that differ by over 0.05 eV. The gap's narrowing by carriers missed our check: for Si in β-Ga₂O₃ and Zn in GaAs, HSE06 gave only about 12% of that inferred from measurements, and the meta-GGAs about 5%. In our tests on F in ZnO and Al in Si, a cutoff of 620 eV with finer grids moved the meta-GGAs' change of gap, Fermi level and mass by at most 1%. For Al in 54 atoms of Si, a finer k-mesh moved HSE06's by 3%, 1% and under 1%. The array's shape matters. For 147 dopants in two shapes of cell, scaled to one concentration, r²SCAN's change of gap differed by a median of 0.012 eV (28% of it), and for one in ten by over 0.04 eV, or more than its own size. Between two shapes of cell, for 120 donors and acceptors in r²SCAN, the dopant's effect on the Fermi level differed by a median of 0.006 eV (2% of its depth), and for one in ten by over 0.04 eV (9%). Its effect on the mass differed by under 4% of the mass for nine in ten. ", "HSE06, a screened hybrid": {"k_mesh": "2×2×2, shifted off Γ", "spin": "It was run without spin.", "outcome": "Each dopant gives 1 free hole to the host's valence band, or 4.5×10²⁰ cm⁻³.", "undoped_gap_eV": 0.317, "gap_change_eV": -0.017, "conduction_edge": {"shift_eV": 0.043, "weight_kept_percent": 100, "on_the_dopant_percent": 1.3}, "valence_edge": {"shift_eV": 0.06, "weight_kept_percent": 99, "on_the_dopant_percent": 1.5}, "free_holes": {"with_the_dopant": {"fermi_level_below_the_valence_edge_eV": 0.203, "fermi_level_below_the_conduction_edge_eV": 0.503, "absorption_edge's_rise_eV": 0.368, "optical_mass_in_electron_masses": 0.363, "unscreened_plasma_energy_eV": 1.31}, "undoped_in_a_uniform_background": {"gap_change_eV": -0.012, "fermi_level_below_the_valence_edge_eV": 0.205, "absorption_edge's_rise_eV": 0.375, "optical_mass_in_electron_masses": 0.362, "unscreened_plasma_energy_eV": 1.31}, "undoped_with_rigid_bands": {"fermi_level_below_the_valence_edge_eV": 0.203, "absorption_edge's_rise_eV": 0.385, "optical_mass_in_electron_masses": 0.362, "unscreened_plasma_energy_eV": 1.31, "states_at_the_fermi_level_per_eV_cm3": 3.5e+21}}, "band_at_the_fermi_surface": {"slope_over_the_undoped_band's": 1.0, "at_each_pair_of_k_points": [1.0, 1.0, 1.0, 1.0], "with_only_the_seven_nearest_put_down_to_the_array": 1.0, "with_the_array's_own_slowing": 1.0, "weight_kept_percent": 99, "on_the_dopant_percent": 1.6, "mostly_in_its_shell": "p", "on_the_replaced_atom_when_undoped_percent": 2.5}, "scattering_potential_for_holes_eV_ang3": 31.0}, "r²SCAN, a meta-GGA": {"k_mesh": "6×6×6, shifted off Γ", "spin": "It was run without spin.", "outcome": "Each dopant gives 1 free hole to the host's valence band, or 4.5×10²⁰ cm⁻³.", "gap_change_eV": 0.001, "conduction_edge": {"shift_eV": 0.045, "weight_kept_percent": 100, "on_the_dopant_percent": 1.3}, "valence_edge": {"shift_eV": 0.043, "weight_kept_percent": 99, "on_the_dopant_percent": 1.5}, "free_holes": {"with_the_dopant": {"fermi_level_below_the_valence_edge_eV": 0.197, "fermi_level_below_the_conduction_edge_eV": 0.305, "absorption_edge's_rise_eV": 0.384, "optical_mass_in_electron_masses": 0.37, "unscreened_plasma_energy_eV": 1.3}, "undoped_in_a_uniform_background": {"gap_change_eV": 0.004, "fermi_level_below_the_valence_edge_eV": 0.199, "absorption_edge's_rise_eV": 0.388, "optical_mass_in_electron_masses": 0.369, "unscreened_plasma_energy_eV": 1.3}, "undoped_with_rigid_bands": {"fermi_level_below_the_valence_edge_eV": 0.2, "absorption_edge's_rise_eV": 0.385, "optical_mass_in_electron_masses": 0.367, "unscreened_plasma_energy_eV": 1.3, "states_at_the_fermi_level_per_eV_cm3": 3.6e+21}, "rigid_bands'_change_with_spin_orbit_coupling": {"fermi_level's_depth_eV": 0.161, "optical_mass_percent": 26}}, "band_at_the_fermi_surface": {"slope_over_the_undoped_band's": 0.99, "at_each_pair_of_k_points": [0.99, 0.99, 0.99, 0.99], "with_only_the_seven_nearest_put_down_to_the_array": 0.99, "with_the_array's_own_slowing": 0.99, "weight_kept_percent": 99, "on_the_dopant_percent": 1.6, "mostly_in_its_shell": "p", "on_the_replaced_atom_when_undoped_percent": 2.5}, "scattering_potential_for_holes_eV_ang3": 30.0}, "TASK, a meta-GGA made for band gaps": {"k_mesh": "6×6×6, shifted off Γ", "spin": "It was run without spin.", "outcome": "Each dopant gives 1 free hole to the host's valence band, or 4.5×10²⁰ cm⁻³.", "gap_change_eV": 0.01, "conduction_edge": {"shift_eV": 0.056, "weight_kept_percent": 100, "on_the_dopant_percent": 1.4}, "valence_edge": {"shift_eV": 0.046, "weight_kept_percent": 99, "on_the_dopant_percent": 1.5}, "free_holes": {"with_the_dopant": {"fermi_level_below_the_valence_edge_eV": 0.208, "absorption_edge's_rise_eV": 0.4, "optical_mass_in_electron_masses": 0.358, "unscreened_plasma_energy_eV": 1.32}, "undoped_in_a_uniform_background": {"gap_change_eV": 0.003, "fermi_level_below_the_valence_edge_eV": 0.21, "absorption_edge's_rise_eV": 0.396, "optical_mass_in_electron_masses": 0.357, "unscreened_plasma_energy_eV": 1.32}, "undoped_with_rigid_bands": {"fermi_level_below_the_valence_edge_eV": 0.21, "absorption_edge's_rise_eV": 0.393, "optical_mass_in_electron_masses": 0.355, "unscreened_plasma_energy_eV": 1.32, "states_at_the_fermi_level_per_eV_cm3": 3.4e+21}}, "band_at_the_fermi_surface": {"slope_over_the_undoped_band's": 0.99, "at_each_pair_of_k_points": [0.99, 0.99, 0.99, 0.99], "with_only_the_seven_nearest_put_down_to_the_array": 0.99, "with_the_array's_own_slowing": 0.99, "weight_kept_percent": 99, "on_the_dopant_percent": 1.6, "mostly_in_its_shell": "p", "on_the_replaced_atom_when_undoped_percent": 2.5}, "scattering_potential_for_holes_eV_ang3": 32.0}, "LAK, a meta-GGA made for gaps and bonding": {"k_mesh": "6×6×6, shifted off Γ", "spin": "It was run without spin.", "outcome": "Each dopant gives 1 free hole to the host's valence band, or 4.5×10²⁰ cm⁻³.", "gap_change_eV": 0.0, "conduction_edge": {"shift_eV": 0.044, "weight_kept_percent": 100, "on_the_dopant_percent": 1.2}, "valence_edge": {"shift_eV": 0.044, "weight_kept_percent": 99, "on_the_dopant_percent": 1.5}, "free_holes": {"with_the_dopant": {"fermi_level_below_the_valence_edge_eV": 0.196, "absorption_edge's_rise_eV": 0.371, "optical_mass_in_electron_masses": 0.375, "unscreened_plasma_energy_eV": 1.29}, "undoped_in_a_uniform_background": {"gap_change_eV": -0.002, "fermi_level_below_the_valence_edge_eV": 0.198, "absorption_edge's_rise_eV": 0.371, "optical_mass_in_electron_masses": 0.373, "unscreened_plasma_energy_eV": 1.29}, "undoped_with_rigid_bands": {"fermi_level_below_the_valence_edge_eV": 0.198, "absorption_edge's_rise_eV": 0.373, "optical_mass_in_electron_masses": 0.372, "unscreened_plasma_energy_eV": 1.29, "states_at_the_fermi_level_per_eV_cm3": 3.6e+21}}, "band_at_the_fermi_surface": {"slope_over_the_undoped_band's": 0.99, "at_each_pair_of_k_points": [0.99, 0.99, 0.99, 0.99], "with_only_the_seven_nearest_put_down_to_the_array": 0.99, "with_the_array's_own_slowing": 0.99, "weight_kept_percent": 99, "on_the_dopant_percent": 1.6, "mostly_in_its_shell": "p", "on_the_replaced_atom_when_undoped_percent": 2.4}, "scattering_potential_for_holes_eV_ang3": 29.0}}, "run_times": ["PBEsol relaxation of a doped cell in VASP, 6 runs (64 atoms): 252 to 556 s each on 8 vCPUs (AMD EPYC, Intel Xeon).", "r²SCAN relaxation of a doped cell in VASP, 2 runs (64 atoms): 664 to 4,224 s each on 32 vCPUs (AMD EPYC).", "r²SCAN bands of the doped cell in VASP (64 atoms): 1,317 s on 32 vCPUs (AMD EPYC).", "r²SCAN stress of the doped cell in VASP (64 atoms): 1,492 s on 32 vCPUs (Intel Xeon).", "r²SCAN stress of the undoped cell in VASP (64 atoms): 1,483 s on 32 vCPUs (AMD EPYC).", "r²SCAN bands of the undoped cell in VASP (64 atoms): 2,203 s on 32 vCPUs (AMD EPYC).", "r²SCAN bands of the undoped cell with carriers in a uniform background in VASP (64 atoms): 1,613 s on 32 vCPUs (AMD EPYC).", "TASK bands of the doped cell in VASP (64 atoms): 2,205 s on 32 vCPUs (AMD EPYC).", "TASK bands of the undoped cell in VASP (64 atoms): 927 s on 32 vCPUs (AMD EPYC).", "TASK bands of the undoped cell with carriers in a uniform background in VASP (64 atoms): 1,600 s on 32 vCPUs (AMD EPYC).", "LAK bands of the doped cell in VASP (64 atoms): 2,061 s on 32 vCPUs (Intel Xeon).", "LAK bands of the undoped cell in VASP (64 atoms): 1,422 s on 32 vCPUs (AMD EPYC).", "LAK bands of the undoped cell with carriers in a uniform background in VASP (64 atoms): 1,605 s on 32 vCPUs (Intel Xeon).", "HSE06 bands of the doped cell in VASP (64 atoms): 9,561 s on 32 vCPUs (Intel Xeon).", "HSE06 bands of the undoped cell in VASP (64 atoms): 7,993 s on 32 vCPUs (AMD EPYC).", "HSE06 bands of the undoped cell with carriers in a uniform background in VASP (64 atoms): 7,821 s on 32 vCPUs (AMD EPYC)."]}